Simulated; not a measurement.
{"material": "amorphous Si₀.₆Nb₀.₄O₂.₂ on 4H-SiC", "family": "amorphous insulators on GaN and silicon carbide", "design": {"channel": "4H-SiC", "host": "Si", "guest": "Nb", "share": 0.4, "nitrogen": 0}, "what": "one cell of amorphous Si₀.₆Nb₀.₄O₂.₂", "formula": "Nb14O77Si21", "method": "Quenched from the melt with the learned potential PET-MAD, which also gave the vibrations, and relaxed with its cell in r²SCAN (our DFT code). The gap with vibrations is from one snapshot, so its difference from the gap at rest is noisy. A gap is at Γ. It passes over one filled level for every 20 anions, and up to as many empty ones that are spread over fewer than ten atoms. The optical permittivity is from r²SCAN in VASP.", "check_against_measurements": {"summary": "Barriers for holes were compared with 18 photoemission values from three groups, mostly of simple oxides on GaN. A change of insulator within one group's values was 0.63 eV off, against 1.03 eV for predicting no change, but among the metal oxides alone it was hardly better than predicting no change. Barriers for electrons failed the same check (1.6 eV off, no better than no change), and oxynitrides, the interface's own dipole and the other properties are unchecked.", "properties": {"barrier for holes": {"bar": "missed, with an error in a change of 0.63 eV, where 0.5 was allowed and predicting no change gives 1.03", "least_change_taken_as_resolved": "0.65 eV"}}, "failed": {"barrier for electrons": "an error in a change of 1.63 eV, against a bar of 0.50 and 1.60 for predicting no change"}}, "known_limit": "Against 12 measured cases on GaN and SiC, ten of this method's conduction edges were within about 0.8 eV, as often high as low. MgO's was about 3 eV too low, and that of an oxide of Al and Ti 1.5 eV too high. So a change in the barrier for electrons between insulators was no better than predicting none.", "caveats": ["By our own rule, a cell is partly crystallised if its cations' strongest Bragg peak is over half a perfect crystal's. Glassy ones have 0.15 to 0.4 of it, and some lie between.", "The hybrid's gaps of these glasses can miss those of real films by about 2 eV either way. Silica's is 9.9 eV against a measured 8.9 (Afanas'ev and Stesmans, 2000), and MgO's barriers on GaN are 2.3 eV for holes and 0.1 for electrons, against a measured 1.2 and 2.8 (Supardan and colleagues, 2019)."], "quench_ps": 13.8, "partly_crystallised": false, "density_g_cm3": 2.786, "optical_permittivity_zz": 2.732, "gap_ev": {"r2scan": 3.916, "hse06": 5.021, "dielectric_dependent_pbe0": 6.915, "dielectric_dependent_pbe0_with_vibrations": 6.74}, "cations": {"Nb": {"anions_around": 5.286, "median_bond_angstrom": 1.935}, "Si": {"anions_around": 4.0, "median_bond_angstrom": 1.619}}, "largest_force_left_ev_angstrom": 0.041, "structure_from_learned_potential": {"lattice_angstrom": [[12.367, 0.0, 0.0], [0.0, 12.367, 0.0], [0.0, 0.0, 12.367]], "sites_fractional": [["O", 0.8212, 0.0121, 0.149], ["O", 0.908, 0.1514, 0.3], ["O", 0.2284, 0.1332, 0.5517], ["Si", 0.2182, 0.4623, 0.8824], ["O", 0.529, 0.4392, 0.914], ["Si", 0.2477, 0.2325, 0.9388], ["Si", 0.5703, 0.4136, 0.0358], ["O", 0.8726, 0.5027, 0.5496], ["O", 0.8409, 0.0907, 0.4978], ["O", 0.3213, 0.6729, 0.0441], ["O", 0.8372, 0.5097, 0.758], ["O", 0.5311, 0.2927, 0.0692], ["O", 0.6227, 0.1061, 0.1297], ["O", 0.6292, 0.0627, 0.5584], ["O", 0.575, 0.7728, 0.7164], ["Si", 0.4675, 0.5811, 0.4674], ["Nb", 0.1712, 0.2694, 0.5564], ["O", 0.751, 0.7863, 0.8331], ["O", 0.9633, 0.8906, 0.0013], ["Si", 0.566, 0.4434, 0.7897], ["O", 0.058, 0.9983, 0.3045], ["Nb", 0.2494, 0.9617, 0.5956], ["Nb", 0.9081, 0.0272, 0.0172], ["Si", 0.5329, 0.6572, 0.6763], ["O", 0.3068, 0.5588, 0.8713], ["O", 0.9429, 0.0702, 0.6873], ["O", 0.6126, 0.9504, 0.8138], ["O", 0.0094, 0.6056, 0.674], ["Si", 0.1147, 0.3752, 0.0824], ["O", 0.4954, 0.7477, 0.1473], ["O", 0.423, 0.0918, 0.1688], ["O", 0.3059, 0.8703, 0.1044], ["Nb", 0.4392, 0.8321, 0.0115], ["O", 0.3986, 0.0082, 0.5963], ["O", 0.0125, 0.0919, 0.1186], ["O", 0.1088, 0.201, 0.2737], ["Si", 0.8405, 0.7938, 0.7386], ["O", 0.1037, 0.7453, 0.0878], ["Nb", 0.8349, 0.3397, 0.0547], ["O", 0.9855, 0.1007, 0.8963], ["O", 0.8614, 0.3139, 0.6827], ["Nb", 0.4942, 0.1432, 0.04], ["O", 0.5581, 0.6327, 0.5485], ["O", 0.9823, 0.3769, 0.0908], ["O", 0.1566, 0.9874, 0.7089], ["Si", 0.8226, 0.1737, 0.3997], ["Si", 0.2852, 0.6807, 0.9161], ["Nb", 0.4961, 0.1047, 0.5262], ["Nb", 0.2279, 0.7576, 0.1616], ["O", 0.7113, 0.1452, 0.3378], ["O", 0.957, 0.8017, 0.7958], ["O", 0.0746, 0.4239, 0.5882], ["Si", 0.1112, 0.5254, 0.6661], ["O", 0.2085, 0.5993, 0.6211], ["Si", 0.1728, 0.9491, 0.3396], ["Si", 0.3068, 0.6814, 0.6007], ["O", 0.7777, 0.0129, 0.9302], ["O", 0.1602, 0.2617, 0.0325], ["O", 0.8252, 0.2975, 0.4458], ["O", 0.3173, 0.2359, 0.2752], ["O", 0.8084, 0.8984, 0.6618], ["O", 0.4749, 0.25, 0.5642], ["O", 0.3059, 0.6366, 0.2393], ["O", 0.1978, 0.3305, 0.4147], ["Si", 0.6768, 0.0552, 0.8592], ["Nb", 0.9226, 0.354, 0.5508], ["O", 0.2757, 0.8098, 0.611], ["O", 0.8244, 0.6947, 0.6536], ["O", 0.8503, 0.3485, 0.8969], ["O", 0.7013, 0.4256, 0.0387], ["O", 0.675, 0.3727, 0.7723], ["O", 0.3576, 0.6531, 0.4822], ["O", 0.2724, 0.0266, 0.3075], ["Nb", 0.0763, 0.1084, 0.7772], ["O", 0.021, 0.2476, 0.506], ["Si", 0.0223, 0.1096, 0.2461], ["O", 0.1614, 0.7096, 0.8859], ["O", 0.1879, 0.8288, 0.2937], ["O", 0.7283, 0.1152, 0.7515], ["O", 0.1703, 0.9398, 0.4711], ["O", 0.94, 0.6445, 0.9656], ["O", 0.1558, 0.4694, 0.9995], ["O", 0.5026, 0.5893, 0.3404], ["Si", 0.366, 0.1141, 0.281], ["O", 0.5879, 0.5669, 0.7526], ["O", 0.3584, 0.7871, 0.8846], ["Si", 0.1993, 0.2921, 0.2902], ["O", 0.4017, 0.6553, 0.6872], ["Si", 0.8829, 0.5792, 0.6571], ["O", 0.2003, 0.1366, 0.8653], ["O", 0.0968, 0.2343, 0.7033], ["O", 0.3614, 0.1868, 0.9811], ["O", 0.2734, 0.344, 0.8741], ["O", 0.5063, 0.5013, 0.1148], ["Si", 0.6252, 0.8209, 0.8279], ["Nb", 0.4482, 0.6166, 0.1979], ["Si", 0.8045, 0.3856, 0.7826], ["Nb", 0.8065, 0.0464, 0.64], ["O", 0.2923, 0.3506, 0.6131], ["Nb", 0.0186, 0.7534, 0.9363], ["O", 0.8288, 0.1891, 0.0397], ["O", 0.4715, 0.3971, 0.7131], ["O", 0.47, 0.9723, 0.0006], ["O", 0.7754, 0.3008, 0.1913], ["O", 0.4476, 0.4558, 0.5047], ["O", 0.5676, 0.78, 0.9376], ["Nb", 0.7503, 0.1424, 0.1853], ["O", 0.5914, 0.1349, 0.9168], ["O", 0.1346, 0.4751, 0.7837], ["Si", 0.4206, 0.3667, 0.5979], ["O", 0.172, 0.3866, 0.2017], ["O", 0.4555, 0.101, 0.3796]]}, "structure_after_r2scan": {"lattice_angstrom": [[12.401, -0.022, 0.055], [-0.022, 12.069, 0.255], [0.055, 0.255, 12.438]], "sites_fractional": [["O", 0.8212, 0.0038, 0.1569], ["O", 0.9092, 0.1477, 0.3003], ["O", 0.2267, 0.1337, 0.5494], ["Si", 0.2134, 0.4667, 0.8752], ["O", 0.5316, 0.4418, 0.9109], ["Si", 0.2521, 0.2323, 0.9375], ["Si", 0.5761, 0.4174, 0.0319], ["O", 0.8717, 0.5104, 0.5459], ["O", 0.8414, 0.0965, 0.502], ["O", 0.3174, 0.6739, 0.0401], ["O", 0.8471, 0.507, 0.7545], ["O", 0.5372, 0.2943, 0.0724], ["O", 0.6215, 0.097, 0.1359], ["O", 0.6297, 0.0645, 0.5636], ["O", 0.5684, 0.7817, 0.7122], ["Si", 0.4753, 0.591, 0.4644], ["Nb", 0.1714, 0.2739, 0.5562], ["O", 0.737, 0.7744, 0.8372], ["O", 0.9577, 0.88, 0.0161], ["Si", 0.5693, 0.4431, 0.7869], ["O", 0.0603, 0.9901, 0.3044], ["Nb", 0.2476, 0.9629, 0.5967], ["Nb", 0.9068, 0.0224, 0.0236], ["Si", 0.536, 0.6625, 0.6695], ["O", 0.301, 0.5671, 0.8641], ["O", 0.9476, 0.0744, 0.6922], ["O", 0.6122, 0.9538, 0.8188], ["O", 0.011, 0.6167, 0.6597], ["Si", 0.1168, 0.3721, 0.0791], ["O", 0.4869, 0.7538, 0.1435], ["O", 0.4204, 0.0957, 0.1708], ["O", 0.2924, 0.8715, 0.0996], ["Nb", 0.4252, 0.835, 0.0069], ["O", 0.3969, 0.0075, 0.5988], ["O", 0.011, 0.0912, 0.1205], ["O", 0.1091, 0.1987, 0.2756], ["Si", 0.8321, 0.7901, 0.7487], ["O", 0.1004, 0.7309, 0.0995], ["Nb", 0.8371, 0.3384, 0.0485], ["O", 0.9901, 0.0922, 0.9005], ["O", 0.858, 0.311, 0.6747], ["Nb", 0.4968, 0.144, 0.0423], ["O", 0.5644, 0.6465, 0.5421], ["O", 0.9851, 0.3675, 0.0863], ["O", 0.1582, 0.9823, 0.714], ["Si", 0.8245, 0.1766, 0.3974], ["Si", 0.275, 0.6861, 0.9152], ["Nb", 0.4978, 0.1044, 0.5272], ["Nb", 0.2259, 0.7501, 0.1653], ["O", 0.7127, 0.1469, 0.3397], ["O", 0.9447, 0.7915, 0.8114], ["O", 0.0726, 0.4276, 0.5851], ["Si", 0.1096, 0.5306, 0.6588], ["O", 0.2125, 0.5974, 0.6111], ["Si", 0.1746, 0.9413, 0.3434], ["Si", 0.312, 0.6811, 0.5947], ["O", 0.7792, 0.0067, 0.9347], ["O", 0.1693, 0.2585, 0.0353], ["O", 0.831, 0.3052, 0.4343], ["O", 0.3166, 0.2382, 0.2797], ["O", 0.8056, 0.9042, 0.6766], ["O", 0.4764, 0.2514, 0.5638], ["O", 0.3108, 0.6229, 0.2362], ["O", 0.1933, 0.3361, 0.4115], ["Si", 0.6803, 0.0563, 0.8641], ["Nb", 0.9216, 0.3585, 0.5437], ["O", 0.2791, 0.8091, 0.6125], ["O", 0.8207, 0.6993, 0.6562], ["O", 0.8548, 0.338, 0.8909], ["O", 0.707, 0.4293, 0.0283], ["O", 0.678, 0.3712, 0.772], ["O", 0.3648, 0.6633, 0.476], ["O", 0.2748, 0.0216, 0.3112], ["Nb", 0.0824, 0.1048, 0.782], ["O", 0.0206, 0.2483, 0.5104], ["Si", 0.0232, 0.106, 0.2469], ["O", 0.1486, 0.7078, 0.8939], ["O", 0.1921, 0.8195, 0.2984], ["O", 0.7322, 0.1223, 0.7569], ["O", 0.1684, 0.935, 0.4746], ["O", 0.9321, 0.6273, 0.9852], ["O", 0.1533, 0.4703, 0.9927], ["O", 0.5122, 0.5964, 0.3381], ["Si", 0.367, 0.114, 0.285], ["O", 0.5945, 0.5689, 0.7438], ["O", 0.3416, 0.7999, 0.8807], ["Si", 0.198, 0.2934, 0.2901], ["O", 0.4059, 0.6478, 0.6795], ["Si", 0.8849, 0.5847, 0.6519], ["O", 0.2039, 0.1329, 0.8701], ["O", 0.1031, 0.2357, 0.7056], ["O", 0.3697, 0.1929, 0.9749], ["O", 0.2689, 0.3468, 0.8661], ["O", 0.517, 0.5062, 0.1113], ["Si", 0.6149, 0.82, 0.8271], ["Nb", 0.4539, 0.6155, 0.1974], ["Si", 0.8076, 0.3805, 0.7779], ["Nb", 0.8117, 0.0549, 0.6476], ["O", 0.2947, 0.3537, 0.6095], ["Nb", 0.0076, 0.742, 0.9515], ["O", 0.8262, 0.1833, 0.0404], ["O", 0.4745, 0.3947, 0.714], ["O", 0.465, 0.9775, 0.0002], ["O", 0.7751, 0.2992, 0.1851], ["O", 0.4551, 0.4631, 0.5065], ["O", 0.5479, 0.7749, 0.9315], ["Nb", 0.7489, 0.1363, 0.1875], ["O", 0.5994, 0.1384, 0.9235], ["O", 0.1279, 0.4817, 0.7792], ["Si", 0.4239, 0.3692, 0.5991], ["O", 0.1711, 0.3888, 0.1972], ["O", 0.4572, 0.1006, 0.381]]}, "run_times": ["r²SCAN and HSE06 on the channel's crystal in our DFT code (8 atoms): 8 s on 16 vCPUs (Intel Xeon).", "melt, quench and vibrations of the glass with PET-MAD, 6 runs (112 atoms): 2,250 to 2,415 s each on 4 vCPUs (AMD EPYC).", "r²SCAN relaxation of the glass in our DFT code, 6 runs (112 atoms): 151 to 645 s each on 16 vCPUs (AMD EPYC, Intel Xeon).", "levels of the glass in our DFT code, once with HSE06 and twice with dielectric-dependent PBE0, 6 runs (112 atoms): 336 to 1,456 s each on 16 vCPUs (AMD EPYC, Intel Xeon).", "melt and quench of the insulator on the channel with PET-MAD, 10 runs (276 atoms): 1,371 to 2,962 s each on 16 vCPUs (AMD EPYC).", "r²SCAN relaxation of the stack in our DFT code, 10 runs (372 atoms): 212 to 426 s each on 16 vCPUs (Intel Xeon)."]}